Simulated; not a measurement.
{"formula": "SrCa2LaIn4", "space_group": "R-3m", "property": "optical response and colour of a metal", "method": {"name": "r²SCAN", "program": "dft", "known_error": "In our tests on 21 metals, its reflectance near 633 nm missed the measured one by 4 percentage points in the median, but by 19 to 28 in copper, TiN and AuAl₂, and in an earlier test by 38 in VN."}, "notes": ["The spectrum is that of independent particles, without local fields or spin–orbit coupling. The free electrons' damping isn't calculated, but taken as 0.1 eV. The transitions between bands are smeared by 0.1 eV, and their lifetimes, which would smooth peaks and dips, are left out.", "A reflectance is a flat surface's at normal incidence, and the colour is that of its mirror reflection in daylight. They and ε are means over polarisations. The film is free-standing and has that mean ε, and the sunlight is AM1.5G. The sphere is far smaller than the wavelength, and a value for a range is a mean over photon energy.", "r²SCAN misplaces the f levels of La, so the transitions from or to them are unreliable.", "The lowest plasmon is taken as the first energy at which ε₁ rises through zero with an ε₂ under 2, or under 5 if that zero is sharp. The strongest peak of energy loss can lie far higher. Over 8 eV ε₁ often grazes zero, so the plasmon can be many eV wide, and another zero could have counted. Its energy hasn't been tested against measurement."], "structure": {"cell": {"a": 5.546, "c": 27.269}, "sites": [["Sr", "3a", 0, 0, 0], ["Ca", "6c", 0, 0, 0.2509], ["La", "3b", 0, 0, 0.5], ["In", "6c", 0, 0, 0.1252], ["In", "6c", 0, 0, 0.3768]], "relaxed_in": "r²SCAN", "starting_structure": "a calculated one from the Alexandria database"}, "values": {"unscreened_plasma_energy_of_free_electrons_eV": 4.34, "least_unscreened_plasma_energy_over_polarisations_eV": 4.26, "polarisation_of_plasmon_and_onset": "none, as they are those of the mean ε", "lowest_plasmon_eV": 10.35, "interband_onset_eV": null, "reflectance_percent": {"450 nm": 63, "550 nm": 62, "633 nm": 59, "650 nm": 59}, "permittivity_at_633_nm": {"ε1": -5.6, "ε2": 19}, "interband_ε2": {"0.5 eV": 43, "0.75 eV": 25, "1 eV": 18, "1.25 eV": 20, "1.5 eV": 21, "2 eV": 19, "3 eV": 7.5, "5 eV": 4.5}, "plasmonic_quality_−ε1/ε2_at_633_nm": 0.29, "colour_CIELAB": {"L*": 83, "a*": -1, "b*": -1, "C*": 1}, "sunlight_absorbed_by_an_opaque_piece_percent": 37, "daylight_through_a_10_nm_film_percent": 25, "width_of_hyperbolic_range_eV": 0.0, "absorption_of_a_small_sphere_in_water_um2_per_um3": {"400 to 700 nm": 20, "700 to 1350 nm": 6.6}, "mean_interband_ε2_from_800_to_2500_nm": 23}, "ground_state": {"method": "r²SCAN", "program": "dft", "energy_above_hull_meV_per_atom": 14, "magnetic_order": "none"}, "notes_on_the_results": {"notes": ["The free electrons' plasma energy is 4.34 eV (4.3 across c and 4.5 along c). With the transitions between bands, the lowest plasmon lies at 10.35 eV, where the mean ε₁ rises through zero and ε₂, with the free electrons' part, is 0.43.", "Up to 8 eV, the mean ε₂ of the transitions between bands has a local peak of 2.7 at 7.1 eV. It is already over 1 at 0.3 eV, the lowest energy that is looked at, so no onset is given. A clear window, in which it stays under 1 just above the plasmon, is looked for only where the plasmon lies under 5 eV.", "At 633 nm, depending on the polarisation, it reflects 58% across c and 62% along c, a contrast of 3 points by the unrounded values.", "The absorption of a small sphere of it in water has no strong, clear peak between 0.5 and 5 eV, but rises to 95 μm² per μm³ by 5 eV. The sphere's plasmon needs ε₁ near −3.5 and a small ε₂."]}, "run_times": {"this_property": ["r²SCAN single point with independent-particle optics (8 atoms, 256 k-points, 93 empty bands, k·p interpolation between the k-points): 51 min on 4 vCPUs (AMD EPYC)."]}}